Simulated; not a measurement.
{"material": "amorphous SiO₂/largely crystalline HfO₂ with an oxide layer of 75% Ca and 25% Zr", "family": "dipole layers between amorphous silica and largely crystalline hafnia", "design": {"dopant": "Ca", "codopant": "Zr", "share": 25}, "added_cations_1e14_per_cm2": {"Ca": 5.44, "Zr": 1.81}, "method": "Learned potentials made this structure. NEP89 quenched the two films, and PET-MAD relaxed them, and then, with every mass set to 25 u, melted the middle of the stack at 5000 K, held it at 3200 K for 4.5 ps, cooled it to 1400 K in 9 ps and then to 100 K, and relaxed it. r²SCAN at 500 eV (PAW, Γ point, dipole correction) then relaxed it for up to 12 steps, towards 0.12 eV/Å. Atoms tagged 0 stayed where the potentials put them, and those tagged 2 moved as one body. The undoped stacks' and crystalline oxides' values were calculated beforehand in the DFT code, with the same PAW files. A threshold shift is the vacuum step of a blank, which is the same stack with a layer of HfO₂, less this stack's.", "check_against_measurements": "This method missed its check: for six elements, differences between mean shifts were 0.32 V off, where 0.25 was allowed and predicting no change gives 0.44. That supports a large change's direction, and not its size. The other quantities are unchecked. No measured shift was compared for Ca. No measured shift was compared for Zr.", "limits": "There is no silicon channel, gate metal or fixed charge, and the layer was put at the interface by hand. The potentials have no explicit long-range electrostatics. PET-MAD's energies favour large dipoles more than r²SCAN's do, so it probably exaggerates differences between layers. The slab's free faces can set its gap. The melt's height is fixed by an assumed volume for each oxide, which the added thickness mostly repeats.", "note": "This is one small glass. Its step scatters from glass to glass by 0.6 to 1.2 V, depending on the layer, so only the mean of many is a prediction. A state's shares are as the DFT code divides it among the atoms, and another division would give other shares.", "zero_of_the_shifts": "The blank only adds HfO₂ to HfO₂, which should shift nothing, yet its vacuum step lies 0.26 ± 0.05 V from that of the stack with no layer, for an unknown cause. So the zero of these shifts is unsure by about that much, and those from the blank were mostly more negative than the measured ones.", "threshold_shift_of_all_cells_V": {"mean": -0.646, "standard_error": 0.07, "cells": 127, "mean_from_the_stack_with_no_layer": -0.382}, "r2SCAN": {"vacuum_step_hafnia_less_silica_eV": -0.355, "slab_gap_eV": 4.301, "highest_filled_state_shares": {"O": 0.94, "Si": 0.0, "Hf": 0.02, "Zr": 0.02, "Ca": 0.02}, "lowest_empty_state_shares": {"O": 0.66, "Si": 0.25, "Hf": 0.02, "Zr": 0.01, "Ca": 0.06}, "threshold_shift_V": -1.027, "largest_force_left_eV_per_angstrom": 0.561, "dopants": {"Ca": {"effective_coordination_number": 5.04, "oxygen_bond_angstrom": 2.359, "share_of_its_oxygens_on_Si": 0.39, "share_of_its_oxygens_on_Hf": 0.65}, "Zr": {"effective_coordination_number": 5.16, "oxygen_bond_angstrom": 2.087, "share_of_its_oxygens_on_Si": 0.09, "share_of_its_oxygens_on_Hf": 0.82}}, "Si_O_Si_bridges": 45, "oxygens_on_one_Si": 6, "O_O_bonds": 0}, "structure_from_the_learned_potentials": {"cell_angstrom": [10.5, 10.5, 29.0], "elements": "O O O O O O O O Si O Si O O O Si O Si O O Si O Si O O Si Si Si O O O Si O O O Si O Si O O O Si O O O O O O O O Si Si Si Si O Si O O O O Si O O Si O Si O Si O O O Si Si Hf O O Hf Hf O O O O Hf O O O O O Hf O Hf O O O O Hf O O Hf O Hf O Hf O O O O O O Hf O O O O Hf Hf Hf O Hf O O Hf O O O Hf O Hf O O O Hf Hf O O Hf O Hf O O O Hf O Hf O O O Zr Ca O Ca O Zr O O Ca Ca Ca O Ca O O O", "tags": "001010101101101100101000000111100101010101101000101000101111001110101011212122221212212111121121211212122211222212112122112122122122112111121211111111111111111111", "positions_angstrom": [[5.346, 7.885, 5.644], [6.791, 5.822, 6.045], [7.404, 10.089, 10.516], [0.037, 2.566, 6.86], [5.475, 6.09, 11.864], [3.437, 4.273, 8.279], [9.078, 5.84, 12.984], [1.665, 0.792, 5.892], [5.527, 7.72, 11.831], [7.157, 2.075, 10.243], [1.586, 2.216, 6.654], [7.167, 5.201, 9.873], [0.775, 9.627, 10.983], [2.336, 8.826, 7.39], [7.932, 0.823, 9.63], [1.828, 3.697, 10.063], [7.77, 0.373, 6.493], [4.191, 5.452, 6.02], [6.909, 3.808, 12.175], [1.474, 7.513, 7.867], [5.244, 1.571, 12.152], [8.383, 5.905, 6.314], [7.542, 0.557, 8.088], [5.347, 9.317, 7.84], [9.937, 8.491, 6.104], [5.214, 8.133, 8.955], [2.143, 9.734, 6.029], [2.866, 2.855, 12.44], [7.177, 7.965, 11.733], [4.661, 8.203, 10.473], [10.437, 0.515, 11.3], [5.153, 6.782, 8.04], [8.458, 3.424, 8.179], [3.582, 1.83, 10.141], [2.932, 2.97, 9.094], [3.05, 0.178, 12.412], [5.375, 6.476, 6.443], [9.695, 0.195, 12.718], [8.534, 5.994, 7.939], [5.018, 8.283, 13.192], [9.028, 3.075, 6.681], [8.658, 2.053, 14.519], [9.64, 5.047, 10.264], [8.937, 9.77, 6.194], [0.391, 7.055, 11.749], [9.098, 7.178, 5.567], [3.725, 9.862, 5.588], [1.899, 6.135, 7.087], [9.517, 0.838, 9.985], [8.52, 4.809, 9.05], [7.757, 8.541, 10.309], [2.922, 4.879, 6.848], [5.168, 9.394, 6.212], [10.449, 7.977, 7.558], [9.574, 0.723, 14.333], [0.84, 8.941, 5.325], [6.856, 7.952, 9.174], [0.726, 1.864, 11.548], [9.312, 8.212, 10.121], [1.532, 3.26, 11.59], [6.382, 10.398, 5.779], [2.355, 1.893, 8.04], [0.391, 8.117, 10.521], [5.156, 3.76, 10.578], [6.115, 2.623, 11.334], [8.192, 1.866, 5.985], [3.626, 1.499, 11.784], [2.261, 3.598, 6.056], [1.469, 7.488, 9.482], [8.988, 4.465, 5.83], [10.102, 5.538, 11.806], [6.217, 4.882, 11.117], [3.913, 2.398, 23.25], [0.462, 0.881, 15.145], [2.624, 4.151, 23.62], [7.483, 9.07, 16.232], [1.248, 4.15, 22.15], [0.126, 9.4, 21.853], [7.906, 5.893, 21.659], [7.9, 9.395, 21.659], [6.76, 9.353, 18.22], [3.91, 9.398, 23.25], [0.706, 4.441, 12.304], [5.379, 5.899, 21.852], [5.064, 7.648, 23.671], [6.481, 2.633, 18.047], [2.652, 9.398, 21.667], [5.065, 4.293, 17.581], [1.371, 5.857, 18.145], [0.093, 4.158, 18.152], [6.453, 4.154, 15.898], [7.87, 7.646, 23.611], [1.295, 2.481, 17.93], [6.798, 4.159, 20.088], [1.247, 7.651, 22.152], [9.244, 5.79, 17.767], [2.619, 0.648, 23.622], [2.59, 9.265, 19.537], [3.929, 7.587, 19.842], [3.916, 5.898, 23.248], [9.242, 7.59, 19.649], [6.499, 4.149, 22.145], [6.536, 0.788, 19.976], [10.31, 7.65, 23.675], [5.066, 4.148, 23.672], [2.622, 7.651, 23.623], [5.609, 8.216, 16.378], [4.236, 9.677, 18.47], [9.158, 9.398, 23.243], [2.656, 5.902, 21.666], [0.128, 2.4, 21.854], [5.374, 9.4, 21.855], [3.941, 4.202, 19.332], [9.16, 2.399, 23.243], [5.578, 0.676, 18.186], [5.339, 7.725, 18.365], [5.062, 0.649, 23.674], [2.641, 2.484, 19.454], [7.869, 0.651, 23.608], [10.309, 0.649, 23.672], [0.093, 7.591, 18.037], [6.721, 7.608, 20.01], [7.872, 4.151, 23.62], [9.26, 4.088, 19.686], [6.492, 0.65, 22.142], [7.902, 2.407, 21.66], [8.226, 9.327, 19.575], [0.131, 5.901, 21.859], [10.313, 4.147, 23.674], [1.399, 7.594, 19.998], [1.245, 0.65, 22.15], [9.16, 5.897, 23.246], [9.127, 9.035, 17.511], [9.087, 0.659, 19.42], [6.494, 7.65, 22.142], [3.989, 1.902, 18.068], [2.822, 5.911, 19.57], [7.797, 7.418, 15.117], [3.873, 6.285, 17.638], [2.654, 2.396, 21.668], [7.94, 5.822, 19.478], [5.376, 2.4, 21.854], [7.993, 2.486, 19.521], [1.44, 4.135, 19.979], [1.34, 9.209, 17.974], [0.535, 7.161, 16.057], [7.513, 2.511, 16.131], [8.884, 8.142, 13.354], [1.848, 0.646, 19.988], [2.971, 8.904, 13.699], [6.634, 0.639, 16.366], [2.266, 5.913, 16.144], [0.71, 4.41, 16.034], [3.578, 4.18, 16.209], [9.336, 5.694, 15.401], [5.49, 6.603, 14.886], [0.018, 0.546, 17.603], [3.169, 6.893, 14.746], [1.977, 2.609, 15.691], [6.363, 5.889, 18.108], [9.046, 2.71, 17.467], [8.707, 9.93, 14.83]]}, "structure_after_r2SCAN": {"cell_angstrom": [10.5, 10.5, 29.0], "elements": "O O O O O O O O Si O Si O O O Si O Si O O Si O Si O O Si Si Si O O O Si O O O Si O Si O O O Si O O O O O O O O Si Si Si Si O Si O O O O Si O O Si O Si O Si O O O Si Si Hf O O Hf Hf O O O O Hf O O O O O Hf O Hf O O O O Hf O O Hf O Hf O Hf O O O O O O Hf O O O O Hf Hf Hf O Hf O O Hf O O O Hf O Hf O O O Hf Hf O O Hf O Hf O O O Hf O Hf O O O Zr Ca O Ca O Zr O O Ca Ca Ca O Ca O O O", "tags": "001010101101101100101000000111100101010101101000101000101111001110101011212122221212212111121121211212122211222212112122112122122122112111121211111111111111111111", "positions_angstrom": [[5.346, 7.885, 5.644], [6.791, 5.822, 6.045], [7.371, 10.07, 10.458], [0.037, 2.566, 6.86], [5.364, 6.096, 11.804], [3.437, 4.273, 8.279], [8.8, 5.644, 12.527], [1.665, 0.792, 5.892], [5.516, 7.743, 11.794], [7.209, 2.054, 10.352], [1.586, 2.216, 6.654], [7.23, 5.213, 9.946], [0.773, 9.601, 10.904], [2.336, 8.826, 7.39], [7.927, 0.815, 9.622], [1.748, 3.595, 10.035], [7.77, 0.373, 6.493], [4.191, 5.452, 6.02], [6.791, 3.854, 12.261], [1.474, 7.513, 7.867], [5.18, 1.608, 12.208], [8.383, 5.905, 6.314], [7.542, 0.557, 8.088], [5.347, 9.317, 7.84], [9.937, 8.491, 6.104], [5.214, 8.133, 8.955], [2.143, 9.734, 6.029], [2.76, 2.802, 12.402], [7.147, 7.92, 11.687], [4.634, 8.218, 10.446], [10.334, 0.425, 11.168], [5.153, 6.782, 8.04], [8.458, 3.424, 8.179], [3.576, 1.822, 10.157], [2.932, 2.97, 9.094], [2.989, 0.156, 12.486], [5.375, 6.476, 6.443], [9.272, -0.055, 12.299], [8.534, 5.994, 7.939], [4.943, 8.36, 13.109], [9.028, 3.075, 6.681], [7.712, 1.708, 13.739], [9.771, 4.961, 10.081], [8.937, 9.77, 6.194], [0.3, 6.971, 11.681], [9.098, 7.178, 5.567], [3.725, 9.862, 5.588], [1.899, 6.135, 7.087], [9.543, 0.827, 9.792], [8.52, 4.809, 9.05], [7.754, 8.524, 10.3], [2.922, 4.879, 6.848], [5.168, 9.394, 6.212], [10.449, 7.977, 7.558], [8.657, 0.389, 13.764], [0.84, 8.941, 5.325], [6.85, 7.937, 9.156], [0.556, 1.778, 11.647], [9.299, 8.194, 10.05], [1.423, 3.158, 11.556], [6.382, 10.398, 5.779], [2.355, 1.893, 8.04], [0.362, 8.083, 10.499], [5.213, 3.732, 10.527], [6.11, 2.611, 11.385], [8.192, 1.866, 5.985], [3.567, 1.452, 11.807], [2.261, 3.598, 6.056], [1.463, 7.45, 9.475], [8.988, 4.465, 5.83], [10.073, 5.461, 11.627], [6.196, 4.898, 11.115], [2.573, 1.927, 22.321], [-0.574, 0.511, 14.726], [1.284, 3.68, 22.691], [6.238, 8.593, 15.231], [-0.093, 3.679, 21.221], [-1.215, 8.93, 20.924], [6.565, 5.422, 20.73], [6.559, 8.924, 20.73], [5.492, 8.904, 17.242], [2.569, 8.927, 22.321], [0.628, 4.377, 12.254], [4.038, 5.428, 20.923], [3.724, 7.177, 22.742], [5.206, 2.106, 17.089], [1.311, 8.928, 20.738], [3.945, 3.808, 16.883], [0.127, 5.4, 17.233], [-1.134, 3.702, 17.274], [5.444, 3.708, 15.007], [6.529, 7.176, 22.682], [0.039, 2.032, 17.124], [5.43, 3.702, 19.076], [-0.094, 7.18, 21.223], [8.023, 5.302, 16.878], [1.278, 0.178, 22.692], [1.309, 8.79, 18.622], [2.652, 7.172, 19.005], [2.575, 5.427, 22.319], [7.95, 7.093, 18.759], [5.158, 3.679, 21.216], [5.183, 0.311, 19.042], [8.97, 7.18, 22.746], [3.725, 3.678, 22.743], [1.281, 7.18, 22.694], [4.324, 7.736, 15.485], [2.924, 9.182, 17.458], [7.818, 8.927, 22.314], [1.315, 5.431, 20.737], [-1.213, 1.93, 20.925], [4.034, 8.93, 20.926], [2.654, 3.742, 18.46], [7.82, 1.929, 22.314], [4.284, 0.187, 17.238], [4.043, 7.298, 17.495], [3.721, 0.179, 22.745], [1.372, 2.023, 18.592], [6.528, 0.18, 22.678], [8.968, 0.178, 22.742], [-1.183, 7.11, 17.142], [5.425, 7.161, 19.076], [6.531, 3.681, 22.691], [7.951, 3.618, 18.8], [5.151, 0.179, 21.213], [6.562, 1.936, 20.73], [6.918, 8.835, 18.642], [-1.21, 5.43, 20.93], [8.972, 3.677, 22.744], [0.098, 7.129, 19.072], [-0.096, 0.179, 21.221], [7.819, 5.426, 22.316], [7.873, 8.578, 16.656], [7.75, 0.191, 18.584], [5.154, 7.179, 21.212], [2.67, 1.399, 17.168], [1.536, 5.48, 18.675], [6.845, 6.865, 14.497], [2.589, 5.902, 16.844], [1.313, 1.925, 20.739], [6.698, 5.353, 18.554], [4.035, 1.93, 20.925], [6.709, 2.008, 18.596], [0.151, 3.692, 19.077], [0.092, 8.695, 17.062], [-0.614, 6.706, 15.161], [6.28, 1.963, 15.182], [8.85, 7.721, 13.468], [0.519, 0.163, 19.044], [2.896, 8.734, 13.858], [5.219, 0.161, 15.36], [1.165, 5.477, 15.27], [-0.392, 3.905, 15.226], [2.559, 3.793, 15.428], [8.063, 4.882, 14.519], [4.558, 5.865, 14.265], [-1.169, 0.087, 16.929], [2.249, 6.524, 14.036], [1.017, 2.116, 15.064], [5.135, 5.473, 17.128], [7.755, 2.215, 16.606], [7.702, 9.623, 14.14]]}, "run_times": ["melt and quench of 2 cells with the learned potential PET-MAD, 64 runs (162 atoms): 1,955 to 5,903 s each on 4 vCPUs (AMD EPYC, Intel Xeon).", "r²SCAN relaxation, 127 runs (162 atoms): 81 to 926 s each on 16 vCPUs (AMD EPYC, Intel Xeon).", "HSE06 single point, 4 runs (162 atoms): 489 to 983 s each on 16 vCPUs (AMD EPYC, Intel Xeon)."]}